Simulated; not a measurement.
{"formula": "Sc3Se3S", "space_group": "I4_132", "property": "core-level binding energy in X-ray photoemission", "of": {"line": "Sc 2p3/2"}, "method": {"name": "HSE06 without the valence electrons' spin–orbit coupling, with a core electron lifted to the Fermi level on one atom in a supercell of 28 atoms, and the valence electrons relaxed (ΔSCF)", "program": "dft", "known_error": "In our tests without moments, this calculation in HSE06 missed 25 measured lines of B to Ti by 0.45 eV on average, mostly on the low side."}, "notes": ["The energies are the calculation's own, with no measured line to set their scale. In the supercell, the DFT code's search for a lower state of the electrons was off. Satellites, vibrations and surfaces are left out."], "structure": {"cell": {"a": 10.724}, "sites": [["Sc", "24g", 0.125, 0.1259, 0.3759], ["Se", "24h", 0.125, 0.3744, 0.8756], ["S", "8a", 0.125, 0.125, 0.125]], "relaxed_in": "r²SCAN", "starting_structure": "a calculated one from the Alexandria database"}, "values": {"binding_energy_from_the_fermi_level_eV": 398.36, "counted_from": "the Fermi level"}, "ground_state": {"method": "r²SCAN", "program": "dft", "energy_above_hull_meV_per_atom": 28, "magnetic_order": "none"}, "notes_on_the_results": {"notes": ["The same calculation in plain r²SCAN gives 401.21 eV. Part of that difference is the core's own, and alike in all of the element's crystals.", "The remaining notes are on the crystal's structure and ground state.", "The ground state's Fermi level lies about 0.9 eV above a gap of about 0.8 eV, with 4 electrons between them for every 28 atoms."]}, "run_times": {"this_property": ["HSE06 single point (28 atoms, 32 k-points): 95 s on 16 vCPUs (AMD EPYC).", "HSE06 ΔSCF core-level binding energy from a ground state and a spin-polarised core-hole run (28 atoms, 32 k-points): 67 min on 32 vCPUs (AMD EPYC).", "r²SCAN single point (28 atoms, 32 k-points): 35 s on 4 vCPUs (AMD EPYC).", "r²SCAN ΔSCF core-level binding energy from a ground state and a spin-polarised core-hole run (28 atoms, 32 k-points): 2.1 min on 16 vCPUs (AMD EPYC).", "Together these used 37 vCPU-hours."]}}